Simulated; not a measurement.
{"formula": "Tb3Ir3Ga8", "space_group": "Immm", "property": "relaxed structure and formation energy", "method": {"name": "r²SCAN", "program": "our DFT code", "known_error": "On compounds of trivalent lanthanides with 4f in the core in our tests, it missed measured volumes by 1.5% and five formation enthalpies by 0.1 eV per atom on average. Its competing phases and elements may have used one too. Put on one zero, their energies agreed within 0.13 meV per atom in nine of ten, but about one magnetic run in fifty ended in another state."}, "notes": ["A learned potential took the relaxation's first steps, and DFT finished it. No distortion of lower symmetry was looked for, except any that an order of spins or orbitals brings, so the crystal may be unstable against one.", "The values with spin–orbit coupling rest on a further run, with no atom moved. All the others leave it out. The coupling's change in the states at the Fermi level is from a coarse mesh of k-points, which in our tests left it up to 0.06 per eV per atom off.", "The hull is built from a list of measured and predicted phases of these elements, in the same method. Most of those were relaxed by a learned potential and then loosely by DFT, which in a few left the potential's cell as it was.", "The states at the Fermi level are averaged over about 0.1 eV.", "A label such as Tb1 counts that element's sites, in the structure's order.", "The formation energy is relative to hcp Tb (taken without spin, though weak 5d moments would lower it by about 20 meV per atom), fcc Ir and α-Ga.", "Our list of phases has no other structure of this formula, so none was compared.", "Tb is calculated as trivalent, with its 4f electrons held in the core, so their moment and levels are left out. Its PAW file is pslibrary's, regenerated with an added f projector that was set by agreement with VASP.", "Holding 4f in the core leaves false steps in formation energy from one lanthanide to the next. The energy above the hull mostly cancels these steps. A frozen 4f shell overstates the lanthanides' contraction. In our r²SCAN tests against measured cells, insulators' volumes were typically 2% too large with Pr or Nd and 1 to 2% too small with Dy to Tm, against 0.5% too large with Y, La or Lu.", "Its values with spin–orbit coupling are our DFT code's without it, plus the changes that VASP finds in r²SCAN, since our DFT code can't add it with our PAW files that hold 4f electrons in the core."], "structure": {"cell": {"a": 4.176, "b": 9.774, "c": 12.304}, "sites": [["Tb", "2a", 0, 0, 0], ["Tb", "4i", 0, 0, 0.3299], ["Ir", "2d", 0.5, 0, 0.5], ["Ir", "4h", 0, 0.2218, 0.5], ["Ga", "8l", 0, 0.2844, 0.1227], ["Ga", "8l", 0, 0.37, 0.3301]], "relaxed_in": "r²SCAN", "before_relaxation": {"source": "a calculated one from the Materials Project", "space_group": "Immm", "cell": {"a": 4.229, "b": 9.921, "c": 12.349}, "sites": [["Tb", "2a", 0, 0, 0], ["Tb", "4i", 0, 0, 0.3279], ["Ir", "2d", 0.5, 0, 0.5], ["Ir", "4h", 0, 0.2166, 0.5], ["Ga", "8l", 0, 0.2854, 0.1242], ["Ga", "8l", 0, 0.371, 0.3333]]}}, "values": {"formation_energy_eV_per_atom": -0.753, "energy_above_hull_meV_per_atom": 59, "band_gap_eV": 0.0, "states_at_fermi_level_per_eV_per_atom": 0.44, "unenhanced_sommerfeld_coefficient_mJ_per_K2_per_mol_of_atoms": 1.03, "density_g_per_cm3": 10.65, "volume_Å3_per_atom": 17.94, "magnetic_order_without_4f_moments": "none", "formation_energy_with_spin_orbit_eV_per_atom": -0.751, "band_gap_with_spin_orbit_eV": 0.0, "states_at_fermi_level_with_spin_orbit_per_eV_per_atom": 0.43, "dimensions_of_bonding": 3, "is_polar": false, "nearest_neighbours_Å": {"Ga–Ga": 2.54, "Ir–Ga": 2.54, "Tb–Ir": 2.96, "Tb–Ga": 3.02}, "neighbours": {"Tb1": "12 Ga (4 at 3.16 and 8 at 3.22 Å) and 4 Ir at 3.43 Å", "Tb2": "4 Ir (2 at 2.96 and 2 at 3.01 Å) and 8 Ga (4 at 3.02 and 4 at 3.14 Å)", "Ir1": "4 Ga at 2.59 Å, 4 Tb at 2.96 Å and 4 Ir at 3.01 Å [distorted cuboctahedron]", "Ir2": "6 Ga (2 at 2.54 and 4 at 2.58 Å), 2 Ir at 3.01 Å and 4 Tb (2 at 3.01 and 2 at 3.43 Å)", "Ga1": "3 Ir (2 at 2.58 and 1 at 2.59 Å), 3 Ga (2 at 2.64 and 1 at 2.69 Å) and 3 Tb (2 at 3.02 and 1 at 3.16 Å) [1 more Ga at 3.02 Å]", "Ga2": "4 Ga (1 at 2.54, 2 at 2.64 and 1 at 2.69 Å), 1 Ir at 2.54 Å and 4 Tb (2 at 3.14 and 2 at 3.22 Å)"}, "lowest_mixture_of_other_formulas": [{"formula": "Tb2Ir3Ga5", "space_group": "Ibam", "share_of_atoms": 0.536, "formation_energy_eV_per_atom": -0.851, "structure_is_by_analogy": true}, {"formula": "Tb2Ir3Ga9", "space_group": "Cmcm", "share_of_atoms": 0.25, "formation_energy_eV_per_atom": -0.75, "structure_is_from": "the Materials Project"}, {"formula": "TbGa2", "space_group": "P6/mmm", "share_of_atoms": 0.214, "formation_energy_eV_per_atom": -0.785, "structure_is_from": "the Materials Project"}], "energy_above_that_mixture_meV_per_atom": 59}, "notes_on_the_results": {"notes": ["The relaxed crystal is itself among the listed phases, one from the Materials Project, and the Materials Project or the COD lists a sample in its space group.", "No lower state came from starting with parallel or opposed spins."]}, "run_times": {"relaxation_and_ground_state": ["The learned potential PET-OMat, first guess at the structure, which DFT may not use (14 atoms): 10 s on 4 vCPUs (AMD EPYC).", "Our DFT code, r²SCAN single point, 8 runs (14 atoms): from 16 s (144 k-points, light settings) to 36 s (135 k-points, spin-polarised, light settings) on 4 vCPUs (AMD EPYC), summing to 3.4 min.", "Our DFT code, r²SCAN single point, 5 runs: from 22 s (14 atoms, 375 k-points) to 36 s (28 atoms, 72 k-points, spin-polarised, light settings) on 16 vCPUs (AMD EPYC), summing to 2.4 min.", "Our DFT code, r²SCAN relaxation (14 atoms, 135 k-points, 5 steps): 11 s on 16 vCPUs (AMD EPYC).", "Our DFT code, r²SCAN single point with band energies (14 atoms, 192 k-points, bands at 166 k-points): 20 s on 16 vCPUs (AMD EPYC)."]}}